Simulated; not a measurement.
{"material": "amorphous SiO₂/largely crystalline HfO₂ with an oxide layer of 75% Be and 25% Mg", "family": "dipole layers between amorphous silica and largely crystalline hafnia", "design": {"dopant": "Be", "codopant": "Mg", "share": 25}, "added_cations_1e14_per_cm2": {"Be": 5.44, "Mg": 1.81}, "method": "Learned potentials made this structure. NEP89 quenched the two films, and PET-MAD relaxed them, and then, with every mass set to 25 u, melted the middle of the stack at 5000 K, held it at 3200 K for 4.5 ps, cooled it to 1400 K in 9 ps and then to 100 K, and relaxed it. r²SCAN at 500 eV (PAW, Γ point, dipole correction) then relaxed it for up to 12 steps, towards 0.12 eV/Å. Atoms tagged 0 stayed where the potentials put them, and those tagged 2 moved as one body. The undoped stacks' and crystalline oxides' values were calculated beforehand in the DFT code, with the same PAW files. A threshold shift is the vacuum step of a blank, which is the same stack with a layer of HfO₂, less this stack's.", "check_against_measurements": "This method missed its check: for six elements, differences between mean shifts were 0.32 V off, where 0.25 was allowed and predicting no change gives 0.44. That supports a large change's direction, and not its size. The other quantities are unchecked. No measured shift was compared for Be.", "limits": "There is no silicon channel, gate metal or fixed charge, and the layer was put at the interface by hand. The potentials have no explicit long-range electrostatics. PET-MAD's energies favour large dipoles more than r²SCAN's do, so it probably exaggerates differences between layers. The slab's free faces can set its gap. The melt's height is fixed by an assumed volume for each oxide, which the added thickness mostly repeats.", "note": "This is one small glass. Its step scatters from glass to glass by 0.6 to 1.2 V, depending on the layer, so only the mean of many is a prediction. A state's shares are as the DFT code divides it among the atoms, and another division would give other shares.", "zero_of_the_shifts": "The blank only adds HfO₂ to HfO₂, which should shift nothing, yet its vacuum step lies 0.26 ± 0.05 V from that of the stack with no layer, for an unknown cause. So the zero of these shifts is unsure by about that much, and those from the blank were mostly more negative than the measured ones.", "threshold_shift_of_all_cells_V": {"mean": 0.016, "standard_error": 0.08, "cells": 127, "mean_from_the_stack_with_no_layer": 0.277}, "r2SCAN": {"vacuum_step_hafnia_less_silica_eV": -1.811, "slab_gap_eV": 4.289, "highest_filled_state_shares": {"O": 0.94, "Si": 0.02, "Hf": 0.03, "Mg": 0.0, "Be": 0.01}, "lowest_empty_state_shares": {"O": 0.39, "Si": 0.0, "Hf": 0.61, "Mg": 0.0, "Be": 0.0}, "threshold_shift_V": 0.64, "largest_force_left_eV_per_angstrom": 1.79, "dopants": {"Be": {"effective_coordination_number": 3.07, "oxygen_bond_angstrom": 1.58, "share_of_its_oxygens_on_Si": 0.21, "share_of_its_oxygens_on_Hf": 0.86}, "Mg": {"effective_coordination_number": 4.71, "oxygen_bond_angstrom": 2.103, "share_of_its_oxygens_on_Si": 0.0, "share_of_its_oxygens_on_Hf": 1.0}}, "Si_O_Si_bridges": 44, "oxygens_on_one_Si": 8, "O_O_bonds": 0}, "structure_from_the_learned_potentials": {"cell_angstrom": [10.5, 10.5, 28.0], "elements": "O O O O O Si Si O O O O O O O Si O O Si O O O Si Si Si Si O O Si O O O Si O Si O O O O O O O Si O O O Si O Si O O Si Si O O Si O Si O O Si Si O O O Si O Si O O Si O Si Hf Hf Hf Hf Hf O O O O Hf O O Hf O Hf Hf Hf O O O O Hf O Hf O O O O O O O O O O O O O O O Hf Hf O Hf O Hf O O O Hf O Hf O O O O Hf O Hf O Hf Hf Hf O O O O O O O O O Hf Mg O O O Be Be Mg O Be Be O Be Be O O O", "tags": "1110111100111110000111101000101100000110110110000100000100101100011000012121212121222121221112221112222122112112122122121111221111112122122122111111111111111111", "positions_angstrom": [[0.232, 8.47, 14.937], [2.53, 8.596, 10.969], [2.192, 4.482, 10.179], [6.349, 4.383, 5.944], [6.829, 8.959, 9.485], [3.154, 7.442, 11.938], [1.834, 4.769, 11.726], [5.922, 2.471, 12.685], [3.03, 7.819, 6.296], [0.044, 4.913, 8.675], [0.169, 0.231, 10.2], [6.103, 4.994, 11.751], [7.404, 10.044, 11.946], [7.182, 7.474, 11.615], [0.8, 9.815, 14.328], [4.617, 9.996, 6.465], [5.6, 1.878, 5.95], [1.66, 4.864, 8.731], [2.139, 3.711, 7.699], [1.956, 6.346, 11.957], [4.53, 6.942, 11.215], [6.686, 3.469, 11.668], [2.515, 9.256, 9.506], [7.954, 4.515, 6.208], [6.049, 6.447, 11.002], [3.749, 8.804, 8.645], [10.024, 2.492, 7.63], [2.183, 3.877, 6.078], [6.627, 2.921, 10.128], [4.959, 3.397, 8.024], [0.798, 9.896, 12.704], [9.662, 3.21, 11.62], [3.728, 3.622, 5.648], [8.817, 10.15, 6.345], [9.662, 0.844, 5.613], [1.021, 2.878, 5.482], [1.15, 9.013, 8.643], [4.596, 0.176, 11.649], [6.402, 6.376, 9.418], [2.187, 6.271, 8.136], [0.291, 4.307, 12.014], [3.473, 1.037, 10.882], [5.723, 0.973, 8.423], [9.23, 8.708, 10.204], [2.784, 0.33, 9.614], [6.803, 7.678, 8.495], [1.872, 5.429, 5.669], [10.202, 9.527, 9.127], [5.679, 7.827, 7.326], [2.149, 1.402, 11.789], [5.149, 3.364, 6.396], [10.038, 2.383, 6.002], [9.385, 9.998, 7.846], [8.171, 4.303, 7.824], [5.798, 0.552, 6.841], [4.167, 2.349, 10.252], [9.48, 3.697, 8.572], [8.848, 3.365, 5.462], [10.132, 1.786, 12.218], [4.233, 8.568, 7.131], [7.714, 8.866, 10.873], [9.391, 3.082, 10.039], [7.244, 10.468, 6.461], [8.555, 5.945, 5.692], [9.135, 7.288, 6.411], [2.921, 4.022, 12.643], [5.392, 2.383, 9.2], [8.223, 7.359, 7.77], [0.26, 7.228, 6.589], [1.817, 6.752, 6.624], [8.934, 8.699, 5.61], [0.672, 0.656, 11.678], [0.906, 1.46, 22.102], [7.606, 10.395, 16.721], [3.5, 3.21, 21.017], [7.213, 6.607, 16.23], [8.748, 6.71, 20.993], [8.893, 3.196, 18.986], [2.384, 4.959, 20.721], [5.09, 3.835, 14.986], [7.629, 4.961, 20.709], [0.044, 2.259, 15.589], [4.871, 3.214, 22.49], [7.313, 10.205, 22.527], [6.165, 1.459, 22.113], [8.111, 8.546, 16.062], [3.501, 6.712, 21.014], [5.958, 0.416, 13.108], [8.746, 10.21, 20.992], [2.057, 3.208, 22.538], [7.207, 4.857, 14.743], [1.167, 8.336, 18.045], [3.59, 5.137, 16.891], [6.165, 4.96, 22.11], [10.115, 3.21, 22.468], [0.91, 4.958, 22.103], [5.942, 10.255, 17.72], [6.929, 1.098, 15.069], [3.691, 3.242, 18.88], [4.91, 1.466, 20.531], [4.911, 8.46, 20.53], [7.314, 6.71, 22.524], [2.056, 6.711, 22.53], [0.67, 0.577, 17.295], [7.63, 8.46, 20.706], [10.157, 1.464, 20.512], [2.283, 10.043, 15.061], [1.105, 5.369, 17.598], [10.158, 8.464, 20.514], [3.583, 10.213, 18.885], [9.278, 3.563, 14.895], [6.167, 8.458, 22.108], [7.177, 3.028, 15.816], [7.313, 3.211, 22.526], [0.909, 8.461, 22.101], [3.629, 6.769, 18.954], [3.498, 10.213, 21.013], [4.869, 10.213, 22.485], [3.565, 8.437, 16.786], [2.055, 10.211, 22.534], [2.448, 3.578, 17.295], [9.386, 6.826, 18.832], [4.806, 1.444, 18.348], [8.664, 10.348, 18.622], [10.116, 6.711, 22.468], [4.87, 6.712, 22.49], [5.172, 9.42, 14.348], [2.358, 10.028, 17.256], [8.084, 4.87, 17.09], [3.616, 2.937, 14.086], [8.72, 1.722, 16.71], [9.724, 4.913, 18.273], [8.747, 3.211, 20.994], [9.83, 1.455, 18.466], [2.382, 1.463, 20.718], [10.158, 4.959, 20.516], [4.111, 1.081, 14.074], [2.385, 8.464, 20.72], [4.908, 4.965, 20.53], [6.105, 6.822, 17.831], [10.114, 10.216, 22.467], [7.629, 1.46, 20.715], [6.115, 2.656, 17.443], [2.517, 6.85, 17.392], [4.967, 5.264, 18.501], [9.084, 6.423, 15.15], [0.421, 3.072, 17.509], [10.345, 0.568, 14.711], [5.722, 5.194, 14.544], [4.785, 7.911, 14.266], [4.996, 8.45, 18.434], [5.609, 6.709, 14.877], [8.77, 5.019, 14.689], [3.764, 10.149, 14.487], [3.29, 1.507, 17.033], [9.425, 7.879, 15.284], [10.442, 7.985, 18.968], [1.961, 3.055, 15.293], [3.495, 7.8, 13.451], [8.22, 3.612, 12.215]]}, "structure_after_r2SCAN": {"cell_angstrom": [10.5, 10.5, 28.0], "elements": "O O O O O Si Si O O O O O O O Si O O Si O O O Si Si Si Si O O Si O O O Si O Si O O O O O O O Si O O O Si O Si O O Si Si O O Si O Si O O Si Si O O O Si O Si O O Si O Si Hf Hf Hf Hf Hf O O O O Hf O O Hf O Hf Hf Hf O O O O Hf O Hf O O O O O O O O O O O O O O O Hf Hf O Hf O Hf O O O Hf O Hf O O O O Hf O Hf O Hf Hf Hf O O O O O O O O O Hf Mg O O O Be Be Mg O Be Be O Be Be O O O", "tags": "1110111100111110000111101000101100000110110110000100000100101100011000012121212121222121221112221112222122112112122122121111221111112122122122111111111111111111", "positions_angstrom": [[0.024, 8.507, 14.808], [2.404, 8.534, 10.878], [2.246, 4.629, 10.216], [6.349, 4.383, 5.944], [6.881, 8.953, 9.491], [3.141, 7.63, 11.997], [1.964, 4.75, 11.821], [6.205, 2.451, 12.634], [3.03, 7.819, 6.296], [0.044, 4.913, 8.675], [0.07, 0.334, 10.097], [5.979, 5.015, 11.713], [7.434, 10.02, 11.932], [7.304, 7.427, 11.597], [0.472, 9.897, 14.157], [4.617, 9.996, 6.465], [5.6, 1.878, 5.95], [1.66, 4.864, 8.731], [2.139, 3.711, 7.699], [2.25, 6.284, 12.294], [4.642, 7.189, 11.519], [6.738, 3.554, 11.596], [2.507, 9.282, 9.464], [7.954, 4.515, 6.208], [6.052, 6.51, 11.055], [3.749, 8.804, 8.645], [10.024, 2.492, 7.63], [2.183, 3.877, 6.078], [6.64, 2.984, 10.068], [4.959, 3.397, 8.024], [0.5, 9.945, 12.546], [9.706, 3.386, 11.574], [3.728, 3.622, 5.648], [8.817, 10.15, 6.345], [9.662, 0.844, 5.613], [1.021, 2.878, 5.482], [1.15, 9.013, 8.643], [4.6, 0.121, 11.492], [6.288, 6.432, 9.446], [2.187, 6.271, 8.136], [0.347, 4.458, 11.97], [3.446, 1.04, 10.832], [5.723, 0.973, 8.423], [9.291, 8.68, 10.216], [2.761, 0.354, 9.544], [6.803, 7.678, 8.495], [1.872, 5.429, 5.669], [10.202, 9.527, 9.127], [5.679, 7.827, 7.326], [2.08, 1.345, 11.699], [5.149, 3.364, 6.396], [10.038, 2.383, 6.002], [9.385, 9.998, 7.846], [8.171, 4.303, 7.824], [5.798, 0.552, 6.841], [4.163, 2.365, 10.253], [9.48, 3.697, 8.572], [8.848, 3.365, 5.462], [10.136, 1.952, 12.217], [4.233, 8.568, 7.131], [7.774, 8.849, 10.87], [9.447, 3.064, 10.026], [7.244, 10.468, 6.461], [8.555, 5.945, 5.692], [9.135, 7.288, 6.411], [2.852, 3.782, 12.763], [5.391, 2.388, 9.198], [8.223, 7.359, 7.77], [0.26, 7.228, 6.589], [1.817, 6.752, 6.624], [8.934, 8.699, 5.61], [0.559, 0.746, 11.571], [0.44, 1.788, 21.764], [7.228, 10.543, 16.487], [3.035, 3.538, 20.68], [6.824, 6.786, 15.902], [8.283, 7.038, 20.656], [8.426, 3.498, 18.672], [1.918, 5.286, 20.384], [4.891, 3.838, 14.785], [7.164, 5.288, 20.372], [-0.354, 2.354, 15.31], [4.406, 3.542, 22.153], [6.848, 10.532, 22.19], [5.7, 1.786, 21.776], [7.811, 8.684, 15.811], [3.036, 7.039, 20.677], [5.93, 0.455, 12.997], [8.281, 10.537, 20.655], [1.592, 3.535, 22.201], [6.911, 5.074, 14.374], [0.724, 8.734, 17.703], [3.082, 5.458, 16.513], [5.7, 5.287, 21.773], [9.65, 3.537, 22.131], [0.444, 5.285, 21.766], [5.581, 10.512, 17.535], [6.603, 1.219, 14.91], [3.163, 3.482, 18.519], [4.445, 1.794, 20.194], [4.446, 8.788, 20.193], [6.849, 7.038, 22.187], [1.591, 7.038, 22.193], [0.444, 1.115, 17.046], [7.164, 8.787, 20.369], [9.692, 1.791, 20.175], [1.974, 10.306, 14.771], [0.679, 5.716, 17.442], [9.693, 8.792, 20.176], [3.106, 10.649, 18.525], [8.877, 3.696, 14.686], [5.702, 8.785, 21.771], [6.842, 3.237, 15.529], [6.848, 3.539, 22.189], [0.444, 8.789, 21.764], [3.177, 7.076, 18.61], [3.033, 10.541, 20.676], [4.404, 10.541, 22.148], [3.195, 8.735, 16.518], [1.59, 10.538, 22.197], [1.874, 3.99, 17.035], [8.92, 7.163, 18.466], [4.445, 1.775, 17.981], [8.367, 10.573, 18.355], [9.651, 7.039, 22.131], [4.404, 7.039, 22.153], [5.191, 9.517, 14.358], [1.992, 10.347, 16.897], [7.522, 5.075, 16.828], [3.313, 2.699, 14.382], [8.332, 1.879, 16.46], [9.228, 5.202, 17.946], [8.282, 3.538, 20.656], [9.418, 1.788, 18.161], [1.917, 1.79, 20.381], [9.693, 5.286, 20.178], [3.933, 1.002, 13.708], [1.92, 8.791, 20.383], [4.443, 5.292, 20.193], [5.683, 7.113, 17.472], [9.648, 10.543, 22.13], [7.164, 1.787, 20.378], [5.827, 2.917, 17.223], [2.044, 7.193, 17.062], [4.516, 5.606, 18.142], [8.85, 6.501, 15.092], [-0.15, 3.484, 17.17], [9.91, 0.548, 14.598], [5.395, 5.23, 14.214], [4.617, 8.113, 14.17], [4.601, 8.727, 18.098], [5.17, 6.728, 14.59], [8.463, 5.174, 14.426], [3.524, 9.986, 14.022], [3.19, 1.868, 16.364], [9.165, 7.978, 15.176], [9.958, 8.353, 18.611], [1.438, 3.287, 15.123], [3.257, 8.526, 13.383], [8.269, 3.936, 12.041]]}, "run_times": ["melt and quench of 2 cells with the learned potential PET-MAD, 64 runs (160 atoms): 1,995 to 9,053 s each on 4 vCPUs (AMD EPYC, Intel Xeon).", "r²SCAN relaxation, 128 runs (160 atoms): 138 to 1,126 s each on 16 vCPUs (AMD EPYC, Intel Xeon).", "HSE06 single point, 4 runs (160 atoms): 583 to 738 s each on 16 vCPUs (Intel Xeon)."]}